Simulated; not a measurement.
{"material": "Co(0001) on Sr-ended SrZrO₃(101) (orthorhombic perovskite structure)", "family": "metal films on oxides and halides", "design": {"metal": "Co(0001)", "substrate": "SrZrO3(101):Sr"}, "interface": "Co(0001) on Sr-ended SrZrO₃(101) (orthorhombic perovskite structure)", "metal_structure": "hcp", "model": "A clean film on a clean face, at 0 K. It is strained to a common cell with at least six of its atoms to a layer, and never to a smaller one or a multiple of that, even where the two lattices match, so it usually meets the face at many different sites. The work of adhesion is the work to part them, or twice the metal's surface energy if that is less. The contact angle follows from it by the Young–Dupré equation.", "method": "r²SCAN+rVV10 with PAW at 450 eV, in the DFT code. The learned potential PET-MAD searched for the face's reconstruction and the film's placing, and DFT relaxed the lowest that it found, with the ceramic's lower half held and the film's outer layers rigid. There is no dipole correction. Each material's crystal and surface energy, and an insulator's band edges, were calculated once beforehand, and aren't among this design's timed runs.", "check_against_measurements": {"summary": "The work of adhesion was compared with published wetting, mostly read at second hand (Harding 1970, Ogino 1973, Li 1992, Gladkikh 2015, and others). Nearly all is of liquid drops, whose works were divided by 0.78, the median ratio of the liquids' measured tensions to the calculated surface energies. On 46 pairs, changes were 0.73 J/m² off, against 0.84 for predicting none, but changes of substrate alone were no better than predicting none, and Fe, Co and Ni on silica came out about 1 J/m² too low. So the least change is supported only for a change of metal. A single contact angle, fitted to all pairs, does better, at 0.60. Pairs that reacted in the laboratory were left out, though some are allowed here, such as Ti on MgO. The angle was not scored, and the height and the barrier are unchecked. Three pairs that were found later, on Y₂O₃ and BaTiO₃, were missed by 0.4 to 0.6 J/m², and leave those figures nearly as they are. Only 16 of the listed crystals were compared, so the rest are unchecked, as are films of Sb, Bi and compounds.", "properties": {"work of adhesion": {"bar": "missed, with an error in a change of 0.73 J/m² where at most 0.45 was allowed, and 73% of signs right where 80% were needed", "least_change_taken_as_resolved": "0.8 J/m²"}}, "failed": {"a work of adhesion's change between two substrates": "an error in a change of 0.68 J/m², against a bar of 0.45 and 0.60 for predicting no change"}}, "known_limit": "The work to part is the strained film's, while the metal's surface energy is the unstrained one. The contact angle, the cap on the work of adhesion and any interface energy therefore mix the two, and may be biased where the strain changes the film's area by over 5%, as it does in this cell. The size of that bias wasn't calculated.", "warnings": ["This face's ending names its highest atoms, or an ionic crystal's highest cation, which needn't make up its whole outer plane.", "The pair was screened for reactions by a potential with no spin, which can miss this metal's."], "work_of_adhesion_J_per_m2": 1.42, "work_to_part_J_per_m2": 1.42, "work_to_part_before_sides_relax_J_per_m2": 2.25, "work_to_part_by_PET_MAD_J_per_m2": 1.31, "given_back_as_sides_relax_J_per_m2": {"film": 0.7, "ceramic": 0.12}, "contact_angle_degrees": 116, "metal_surface_energy_J_per_m2": 2.55, "ceramic_surface_energy_mean_of_both_faces_J_per_m2": 1.44, "first_layer_above_highest_ceramic_atom_angstrom": 2.52, "first_layer_to_nearest_ceramic_atom": {"Co–Sr": {"least_angstrom": 2.99, "mean_angstrom": 3.3, "film_atoms": 28, "film_atoms_near_the_least": 16, "near_means_within_angstrom": 0.35}, "Co–O": {"least_angstrom": 1.91, "mean_angstrom": 3.1, "film_atoms": 28, "film_atoms_near_the_least": 8, "near_means_within_angstrom": 0.35}, "Co–Zr": {"least_angstrom": 3.94, "mean_angstrom": 4.94, "film_atoms": 28, "film_atoms_near_the_least": 8, "near_means_within_angstrom": 0.35}}, "in_the_top_angstrom_of_a_cell_of_the_bare_face": "4 O and 4 Sr", "area_angstrom2": 134.3, "film_principal_strains": [-0.041, -0.0491], "angle_as_laid_between_film_shortest_in_plane_bond_and_face_shortest_repeat_degrees": 0.0, "k_mesh": [3, 2, 1], "electron_barrier_with_HSE06_edges_eV": 1.64, "ceramic_HSE06_gap_on_its_mesh_eV": 5.34, "barrier_range_over_the_middle_atoms_eV": 0.74, "barrier_definition": "The bulk's HSE06 conduction edge, lined up on the electrostatic potential at the slab's middle atoms, less the slab's r²SCAN+rVV10 Fermi level. The range is the span of those atoms' line-ups. That span is between single sites of a thin, relaxed slab, and isn't the mean's error. In 173 test designs the innermost atoms alone moved the mean by at most about 0.25 eV.", "bulk_HSE06_and_r2SCAN_edges_seconds_on_16_CPUs": 61, "crystals": ["SrZrO₃ is indexed in Pnma, with a = 5.824 Å, b = 8.187 Å, c = 5.776 Å, as DFT relaxed it. It started from the Crystallography Open Database's entry 1528398, which PET-MAD relaxed first."], "structure_relaxed_by_PET_MAD": {"cell_angstrom": [[0.0, -8.187, 0.0], [16.406, 0.0, 0.0], [0.0, 0.0, 26.016]], "elements": ["Sr", "Sr", "Sr", "Sr", "O", "O", "O", "O", "O", "O", "O", "O", "Sr", "Sr", "Sr", "Sr", "O", "O", "O", "O", "O", "O", "O", "O", "Zr", "Zr", "Zr", "Zr", "Zr", "Zr", "Zr", "Zr", "O", "O", "O", "O", "O", "O", "O", "O", "Sr", "Sr", "Sr", "Sr", "O", "O", "O", "O", "O", "O", "O", "O", "Sr", "Sr", "Sr", "Sr", "O", "O", "O", "O", "O", "O", "O", "O", "Zr", "Zr", "Zr", "Zr", "Zr", "Zr", "Zr", "Zr", "O", "O", "O", "O", "O", "O", "O", "O", "Co", "Co", "Co", "Co", "Co", "Co", "Co", "Co", "Co", "Co", "Co", "Co", "Co", "Co", "Co", "Co", "Co", "Co", "Co", "Co", "Co", "Co", "Co", "Co", "Co", "Co", "Co", "Co", "Co", "Co", "Co", "Co", "Co", "Co", "Co", "Co", "Co", "Co", "Co", "Co", "Co", "Co", "Co", "Co", "Co", "Co", "Co", "Co", "Co", "Co", "Co", "Co", "Co", "Co", "Co", "Co", "Co", "Co", "Co", "Co", "Co", "Co", "Co", "Co", "Co", "Co", "Co", "Co", "Co", "Co", "Co", "Co", "Co", "Co", "Co", "Co", "Co", "Co", "Co", "Co", "Co", "Co", "Co", "Co", "Co", "Co", "Co", "Co", "Co", "Co", "Co", "Co", "Co", "Co", "Co", "Co", "Co", "Co", "Co", "Co", "Co", "Co", "Co", "Co", "Co", "Co", "Co", "Co", "Co", "Co", "Co", "Co"], "positions_angstrom": [[14.407, -6.118, 11.83], [6.279, -6.158, 11.921], [10.29, -6.154, 11.937], [2.005, -6.155, 11.952], [12.725, -3.908, 12.033], [4.203, -3.886, 12.052], [12.721, -0.137, 12.04], [4.191, -0.238, 12.052], [16.086, -4.225, 12.048], [8.173, -4.356, 12.063], [16.093, -8.003, 12.048], [8.182, -7.955, 12.062], [10.474, -2.065, 11.86], [2.225, -2.066, 11.856], [14.501, -2.026, 11.778], [6.24, -2.061, 11.882], [8.448, -2.054, 10.348], [0.257, -2.039, 10.289], [10.334, -4.353, 10.221], [2.084, -4.403, 10.21], [10.334, -7.932, 10.212], [2.085, -7.88, 10.199], [12.618, -6.134, 10.117], [4.468, -6.147, 10.165], [8.293, -0.028, 10.023], [0.049, -0.012, 10.008], [8.292, -4.079, 10.024], [0.05, -4.067, 10.008], [12.39, -8.196, 10.001], [4.14, -8.205, 10.012], [12.391, -4.073, 9.998], [4.141, -4.09, 10.012], [12.043, -2.042, 9.781], [3.816, -2.053, 9.733], [14.418, -3.838, 9.633], [6.212, -3.83, 9.815], [14.418, -0.254, 9.637], [6.212, -0.276, 9.821], [16.221, -6.134, 9.717], [8.038, -6.147, 9.688], [10.238, -6.141, 8.07], [2.035, -6.141, 8.07], [14.284, -6.141, 8.014], [6.082, -6.141, 8.014], [8.586, -3.769, 7.916], [0.383, -3.769, 7.916], [8.586, -0.325, 7.916], [0.383, -0.325, 7.916], [12.092, -4.418, 7.914], [3.889, -4.418, 7.914], [12.092, -7.863, 7.914], [3.889, -7.863, 7.914], [14.596, -2.047, 7.815], [6.393, -2.047, 7.815], [10.456, -2.051, 7.576], [2.253, -2.051, 7.576], [12.546, -2.051, 6.148], [4.343, -2.051, 6.148], [14.458, -4.208, 6.286], [6.255, -4.208, 6.286], [14.457, -8.082, 6.282], [6.254, -8.082, 6.282], [8.42, -6.143, 6.198], [0.217, -6.143, 6.198], [12.399, -8.124, 5.964], [4.196, -8.124, 5.964], [8.329, -0.016, 5.985], [0.126, -0.016, 5.985], [8.323, -4.082, 5.985], [0.12, -4.082, 5.985], [12.395, -4.167, 5.963], [4.192, -4.167, 5.963], [16.303, -2.052, 5.69], [8.1, -2.052, 5.69], [10.363, -3.95, 5.731], [2.16, -3.95, 5.731], [10.367, -0.163, 5.724], [2.164, -0.163, 5.724], [12.426, -6.146, 5.5], [4.224, -6.146, 5.5], [1.596, -8.234, 14.561], [1.608, -4.136, 14.559], [2.736, -2.072, 14.68], [3.95, -8.243, 13.907], [2.746, -6.17, 14.675], [3.949, -4.08, 13.902], [5.022, -2.084, 14.66], [6.219, -8.255, 14.594], [5.01, -6.179, 14.633], [6.206, -4.161, 14.594], [7.413, -2.089, 14.634], [8.469, -8.173, 13.903], [7.402, -6.179, 14.678], [8.468, -4.15, 13.909], [9.678, -2.076, 14.647], [10.814, -8.232, 14.561], [9.682, -6.163, 14.695], [10.833, -4.139, 14.559], [12.084, -2.024, 14.635], [13.1, -8.16, 13.925], [12.095, -6.121, 14.611], [13.117, -3.997, 13.922], [14.415, -1.82, 14.605], [15.707, -8.098, 13.945], [14.406, -5.895, 14.622], [15.718, -4.052, 13.938], [0.331, -2.023, 14.599], [0.33, -6.114, 14.642], [1.508, -1.455, 16.547], [1.515, -5.546, 16.55], [2.697, -3.505, 16.516], [3.866, -1.432, 16.567], [2.697, -7.601, 16.511], [3.868, -5.526, 16.559], [5.021, -3.499, 16.511], [6.212, -1.445, 16.547], [5.017, -7.594, 16.498], [6.201, -5.538, 16.551], [7.396, -3.498, 16.504], [8.55, -1.432, 16.551], [7.392, -7.594, 16.52], [8.548, -5.525, 16.576], [9.714, -3.506, 16.498], [10.897, -1.454, 16.545], [9.717, -7.6, 16.518], [10.907, -5.545, 16.55], [12.097, -3.517, 16.473], [13.25, -1.486, 16.578], [12.098, -7.613, 16.462], [13.244, -5.581, 16.58], [14.408, -3.595, 16.118], [15.574, -1.488, 16.57], [14.408, -7.686, 16.116], [15.571, -5.581, 16.585], [0.315, -3.52, 16.454], [0.316, -7.615, 16.467], [1.521, -8.285, 18.513], [1.521, -4.191, 18.513], [2.693, -2.144, 18.513], [3.865, -8.285, 18.513], [2.693, -6.238, 18.513], [3.865, -4.191, 18.513], [5.037, -2.144, 18.513], [6.208, -8.285, 18.513], [5.037, -6.238, 18.513], [6.208, -4.191, 18.513], [7.38, -2.144, 18.513], [8.552, -8.285, 18.513], [7.38, -6.238, 18.513], [8.552, -4.191, 18.513], [9.724, -2.144, 18.513], [10.896, -8.285, 18.513], [9.724, -6.238, 18.513], [10.896, -4.191, 18.513], [12.068, -2.144, 18.513], [13.239, -8.285, 18.513], [12.068, -6.238, 18.513], [13.239, -4.191, 18.513], [14.411, -2.144, 18.513], [15.583, -8.285, 18.513], [14.411, -6.238, 18.513], [15.583, -4.191, 18.513], [0.349, -2.144, 18.513], [0.349, -6.238, 18.513], [1.521, -1.462, 20.516], [1.521, -5.556, 20.516], [2.693, -3.509, 20.516], [3.865, -1.462, 20.516], [2.693, -7.603, 20.516], [3.865, -5.556, 20.516], [5.037, -3.509, 20.516], [6.208, -1.462, 20.516], [5.037, -7.603, 20.516], [6.208, -5.556, 20.516], [7.38, -3.509, 20.516], [8.552, -1.462, 20.516], [7.38, -7.603, 20.516], [8.552, -5.556, 20.516], [9.724, -3.509, 20.516], [10.896, -1.462, 20.516], [9.724, -7.603, 20.516], [10.896, -5.556, 20.516], [12.068, -3.509, 20.516], [13.239, -1.462, 20.516], [12.068, -7.603, 20.516], [13.239, -5.556, 20.516], [14.411, -3.509, 20.516], [15.583, -1.462, 20.516], [14.411, -7.603, 20.516], [15.583, -5.556, 20.516], [0.349, -3.509, 20.516], [0.349, -7.603, 20.516]]}, "structure_relaxed_by_DFT": {"cell_angstrom": [[0.0, -8.187, 0.0], [16.406, 0.0, 0.0], [0.0, 0.0, 26.016]], "elements": ["Sr", "Sr", "Sr", "Sr", "O", "O", "O", "O", "O", "O", "O", "O", "Sr", "Sr", "Sr", "Sr", "O", "O", "O", "O", "O", "O", "O", "O", "Zr", "Zr", "Zr", "Zr", "Zr", "Zr", "Zr", "Zr", "O", "O", "O", "O", "O", "O", "O", "O", "Sr", "Sr", "Sr", "Sr", "O", "O", "O", "O", "O", "O", "O", "O", "Sr", "Sr", "Sr", "Sr", "O", "O", "O", "O", "O", "O", "O", "O", "Zr", "Zr", "Zr", "Zr", "Zr", "Zr", "Zr", "Zr", "O", "O", "O", "O", "O", "O", "O", "O", "Co", "Co", "Co", "Co", "Co", "Co", "Co", "Co", "Co", "Co", "Co", "Co", "Co", "Co", "Co", "Co", "Co", "Co", "Co", "Co", "Co", "Co", "Co", "Co", "Co", "Co", "Co", "Co", "Co", "Co", "Co", "Co", "Co", "Co", "Co", "Co", "Co", "Co", "Co", "Co", "Co", "Co", "Co", "Co", "Co", "Co", "Co", "Co", "Co", "Co", "Co", "Co", "Co", "Co", "Co", "Co", "Co", "Co", "Co", "Co", "Co", "Co", "Co", "Co", "Co", "Co", "Co", "Co", "Co", "Co", "Co", "Co", "Co", "Co", "Co", "Co", "Co", "Co", "Co", "Co", "Co", "Co", "Co", "Co", "Co", "Co", "Co", "Co", "Co", "Co", "Co", "Co", "Co", "Co", "Co", "Co", "Co", "Co", "Co", "Co", "Co", "Co", "Co", "Co", "Co", "Co", "Co", "Co", "Co", "Co", "Co", "Co"], "positions_angstrom": [[14.398, -6.119, 11.803], [6.277, -6.162, 11.975], [10.27, -6.161, 11.992], [1.776, -6.153, 12.031], [12.708, -3.826, 11.996], [4.242, -3.818, 12.07], [12.698, -0.179, 12.002], [4.228, -0.31, 12.07], [16.119, -4.284, 12.01], [8.161, -4.408, 12.09], [16.125, -7.914, 12.005], [8.169, -7.907, 12.09], [10.543, -2.063, 11.912], [2.242, -2.074, 11.902], [14.506, -2.029, 11.741], [6.236, -2.064, 11.921], [8.494, -2.055, 10.41], [0.283, -2.037, 10.325], [10.333, -4.385, 10.246], [2.092, -4.44, 10.243], [10.331, -7.898, 10.23], [2.093, -7.838, 10.231], [12.64, -6.132, 10.117], [4.532, -6.148, 10.172], [8.293, -0.034, 10.028], [0.071, -0.014, 9.97], [8.294, -4.077, 10.025], [0.071, -4.064, 9.968], [12.373, -8.197, 9.961], [4.142, -8.201, 10.013], [12.374, -4.07, 9.964], [4.147, -4.098, 10.016], [12.015, -2.039, 9.742], [3.784, -2.054, 9.735], [14.423, -3.818, 9.657], [6.219, -3.792, 9.834], [14.422, -0.274, 9.661], [6.217, -0.313, 9.841], [16.212, -6.131, 9.693], [8.021, -6.147, 9.701], [10.238, -6.141, 8.07], [2.035, -6.141, 8.07], [14.284, -6.141, 8.014], [6.082, -6.141, 8.014], [8.586, -3.769, 7.916], [0.383, -3.769, 7.916], [8.586, -0.325, 7.916], [0.383, -0.325, 7.916], [12.092, -4.418, 7.914], [3.889, -4.418, 7.914], [12.092, -7.863, 7.914], [3.889, -7.863, 7.914], [14.596, -2.047, 7.815], [6.393, -2.047, 7.815], [10.456, -2.051, 7.576], [2.253, -2.051, 7.576], [12.546, -2.051, 6.148], [4.343, -2.051, 6.148], [14.458, -4.208, 6.286], [6.255, -4.208, 6.286], [14.457, -8.082, 6.282], [6.254, -8.082, 6.282], [8.42, -6.143, 6.198], [0.217, -6.143, 6.198], [12.399, -8.124, 5.964], [4.196, -8.124, 5.964], [8.329, -0.016, 5.985], [0.126, -0.016, 5.985], [8.323, -4.082, 5.985], [0.12, -4.082, 5.985], [12.395, -4.167, 5.963], [4.192, -4.167, 5.963], [16.303, -2.052, 5.69], [8.1, -2.052, 5.69], [10.363, -3.95, 5.731], [2.16, -3.95, 5.731], [10.367, -0.163, 5.724], [2.164, -0.163, 5.724], [12.426, -6.146, 5.5], [4.224, -6.146, 5.5], [1.624, -8.253, 14.813], [1.652, -4.162, 14.812], [2.732, -2.098, 14.947], [3.958, -8.248, 13.949], [2.749, -6.212, 14.915], [3.962, -4.095, 13.956], [5.014, -2.099, 14.956], [6.212, -8.248, 14.858], [5.007, -6.203, 14.895], [6.205, -4.154, 14.857], [7.414, -2.109, 14.892], [8.463, -8.188, 13.973], [7.408, -6.192, 14.97], [8.46, -4.158, 13.964], [9.676, -2.132, 14.884], [10.765, -8.259, 14.814], [9.69, -6.181, 14.971], [10.82, -4.162, 14.803], [12.133, -2.086, 14.956], [12.954, -8.166, 13.894], [12.135, -6.209, 14.887], [12.985, -3.981, 13.898], [14.437, -1.637, 14.757], [15.86, -8.095, 13.907], [14.39, -5.718, 14.77], [15.864, -4.051, 13.904], [0.302, -2.105, 14.877], [0.274, -6.18, 14.974], [1.483, -1.541, 16.95], [1.492, -5.632, 16.956], [2.667, -3.575, 16.882], [3.847, -1.486, 16.947], [2.663, -7.67, 16.87], [3.848, -5.582, 16.917], [5.004, -3.57, 16.86], [6.217, -1.516, 16.97], [5.003, -7.663, 16.844], [6.204, -5.608, 16.969], [7.419, -3.569, 16.842], [8.577, -1.49, 16.903], [7.417, -7.667, 16.862], [8.572, -5.582, 16.96], [9.758, -3.58, 16.852], [10.929, -1.541, 16.951], [9.755, -7.668, 16.888], [10.942, -5.634, 16.954], [12.182, -3.618, 16.858], [13.301, -1.545, 16.956], [12.176, -7.719, 16.827], [13.286, -5.656, 16.945], [14.404, -3.641, 15.942], [15.54, -1.56, 16.939], [14.418, -7.738, 15.929], [15.525, -5.641, 16.963], [0.242, -3.623, 16.828], [0.24, -7.714, 16.857], [1.524, -8.322, 18.988], [1.524, -4.228, 18.988], [2.696, -2.182, 18.988], [3.868, -8.322, 18.988], [2.696, -6.275, 18.988], [3.868, -4.228, 18.988], [5.04, -2.182, 18.988], [6.211, -8.322, 18.988], [5.04, -6.275, 18.988], [6.211, -4.228, 18.988], [7.383, -2.182, 18.988], [8.555, -8.322, 18.988], [7.383, -6.275, 18.988], [8.555, -4.228, 18.988], [9.727, -2.182, 18.988], [10.899, -8.322, 18.988], [9.727, -6.275, 18.988], [10.899, -4.228, 18.988], [12.07, -2.182, 18.988], [13.242, -8.322, 18.988], [12.07, -6.275, 18.988], [13.242, -4.228, 18.988], [14.414, -2.182, 18.988], [15.586, -8.322, 18.988], [14.414, -6.275, 18.988], [15.586, -4.228, 18.988], [0.352, -2.182, 18.988], [0.352, -6.275, 18.988], [1.524, -1.499, 20.991], [1.524, -5.593, 20.991], [2.696, -3.546, 20.991], [3.868, -1.499, 20.991], [2.696, -7.64, 20.991], [3.868, -5.593, 20.991], [5.04, -3.546, 20.991], [6.211, -1.499, 20.991], [5.04, -7.64, 20.991], [6.211, -5.593, 20.991], [7.383, -3.546, 20.991], [8.555, -1.499, 20.991], [7.383, -7.64, 20.991], [8.555, -5.593, 20.991], [9.727, -3.546, 20.991], [10.899, -1.499, 20.991], [9.727, -7.64, 20.991], [10.899, -5.593, 20.991], [12.07, -3.546, 20.991], [13.242, -1.499, 20.991], [12.07, -7.64, 20.991], [13.242, -5.593, 20.991], [14.414, -3.546, 20.991], [15.586, -1.499, 20.991], [14.414, -7.64, 20.991], [15.586, -5.593, 20.991], [0.352, -3.546, 20.991], [0.352, -7.64, 20.991]]}, "run_times": ["search of a film's placings with PET-MAD (192 atoms): 287 s on 16 vCPUs (AMD EPYC).", "r²SCAN+rVV10 relaxation of a slab, 4 runs (112 to 192 atoms): 214 to 4,847 s each on 60 vCPUs (Intel Xeon).", "r²SCAN+rVV10 relaxation of a slab, 2 runs (80 atoms): 70 to 579 s each on 16 vCPUs (AMD EPYC).", "r²SCAN+rVV10 levels of a slab (192 atoms): 695 s on 60 vCPUs (Intel Xeon)."]}